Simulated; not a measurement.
{"series": "Wurtzites with 9 Hf on cation sites and 3 cation vacancies, in a cell of 48 formula units, stress-free", "what_changes": "the host", "about": "These values are gathered from the members' own records, and the series may have further members that aren't given here. A pair of members is compared in the methods that have both. The methods disagree on it if two put it in opposite orders, each by more than any stated margin, and it's otherwise too close to tell if one is within that margin. Signs are counted likewise. A percentage is null where the mean size is within the margin. Agreement between methods doesn't show that they're right.", "quantities": [{"quantity": "the rock salt phase's energy over the wurtzite phase's, in meV per formula unit", "methods_and_checks": ["DFT, from structures that the learned potential PET-MAD proposed. Each semilocal functional has its own relaxations, and any other method is a single point on those of r²SCAN+rVV10. Rock salt's cations are always quasi-random. The nearest checks against measurements follow, for r²SCAN+rVV10. The dopant's share past which rock salt is lower than wurtzite, against where it first appears in films: 33% off on 4 values (mark 25%). This missed our marks. It's 49% against 35 to 40% in AlScN, 37% against 58% in ZnMgO, and 19% against 30% in AlCrN."], "members": [{"member": "AlN", "r²SCAN+rVV10": 150.3, "r²SCAN": 193.0, "PBEsol": 73.7, "LDA": 58.9, "HSE06": 154.6}, {"member": "GaN", "r²SCAN+rVV10": 418.4, "r²SCAN": 469.3, "PBEsol": 391.0, "LDA": 393.3, "HSE06": 470.7}, {"member": "Al0.75Sc0.25N", "note": "The wurtzite phase isn't kept in PBEsol and LDA.", "r²SCAN+rVV10": -8.7, "r²SCAN": 32.4, "HSE06": 11.8}, {"member": "Al0.67Sc0.33N", "note": "The wurtzite phase isn't kept in PBEsol and LDA.", "r²SCAN+rVV10": -61.4, "r²SCAN": -20.4, "HSE06": -36.7}], "agreement": {"margin": 2.0, "all methods": {"on_each_member's_sign": {"agree": 3, "disagree": 1}, "on_each_pair's_order": {"agree": 6, "disagree": 0}}, "r²SCAN against r²SCAN+rVV10": {"on_each_member's_sign": {"agree": 3, "disagree": 1}, "on_each_pair's_order": {"agree": 6, "disagree": 0}, "mean_difference": 43.9, "mean_absolute_difference_as_percent_of_the_mean_size": 27.5, "mean_absolute_difference_in_changes_between_members_as_percent_of_their_mean_size": 2.0}, "HSE06 against r²SCAN+rVV10": {"on_each_member's_sign": {"agree": 3, "disagree": 1}, "on_each_pair's_order": {"agree": 6, "disagree": 0}, "mean_difference": 25.4, "mean_absolute_difference_as_percent_of_the_mean_size": 15.9, "mean_absolute_difference_in_changes_between_members_as_percent_of_their_mean_size": 9.3}, "PBEsol against r²SCAN+rVV10": {"on_each_member's_sign": {"agree": 2, "disagree": 0}, "on_each_pair's_order": {"agree": 1, "disagree": 0}, "mean_difference": -52.0, "mean_absolute_difference_as_percent_of_the_mean_size": 18.3, "mean_absolute_difference_in_changes_between_members_as_percent_of_their_mean_size": 18.4}, "LDA against r²SCAN+rVV10": {"on_each_member's_sign": {"agree": 2, "disagree": 0}, "on_each_pair's_order": {"agree": 1, "disagree": 0}, "mean_difference": -58.2, "mean_absolute_difference_as_percent_of_the_mean_size": 20.5, "mean_absolute_difference_in_changes_between_members_as_percent_of_their_mean_size": 24.7}}}, {"quantity": "the wurtzite phase's gap, in eV", "methods_and_checks": ["DFT, from structures that the learned potential PET-MAD proposed. Each semilocal functional has its own relaxations, and any other method is a single point on those of r²SCAN+rVV10. The gap counts a defect's level. The nearest checks against measurements follow. The HSE06 gap, against AlScN, AlBN, AlYN and ZnMgO films: 12% off on 13 values (mark 10%); the changes are 39% off; 7 of 8 go the right way. This missed our marks."], "members": [{"member": "AlN", "r²SCAN+rVV10": 2.91, "r²SCAN": 2.94, "PBEsol": 2.49, "LDA": 2.45, "HSE06": 3.73}, {"member": "GaN", "r²SCAN+rVV10": 1.29, "r²SCAN": 1.25, "PBEsol": 0.86, "LDA": 1.04, "HSE06": 2.13}, {"member": "Al0.75Sc0.25N", "note": "The wurtzite phase isn't kept in PBEsol and LDA.", "r²SCAN+rVV10": 2.29, "r²SCAN": 2.27, "HSE06": 3.08}, {"member": "Al0.67Sc0.33N", "note": "The wurtzite phase isn't kept in PBEsol and LDA.", "r²SCAN+rVV10": 2.05, "r²SCAN": 2.16, "HSE06": 2.8}], "agreement": {"margin": 0.03, "all methods": {"on_each_member's_sign": {"agree": 4, "disagree": 0}, "on_each_pair's_order": {"agree": 6, "disagree": 0}}, "r²SCAN against r²SCAN+rVV10": {"on_each_member's_sign": {"agree": 4, "disagree": 0}, "on_each_pair's_order": {"agree": 6, "disagree": 0}, "mean_difference": 0.02, "mean_absolute_difference_as_percent_of_the_mean_size": 2.3, "mean_absolute_difference_in_changes_between_members_as_percent_of_their_mean_size": 9.8}, "HSE06 against r²SCAN+rVV10": {"on_each_member's_sign": {"agree": 4, "disagree": 0}, "on_each_pair's_order": {"agree": 6, "disagree": 0}, "mean_difference": 0.8, "mean_absolute_difference_as_percent_of_the_mean_size": 37.5, "mean_absolute_difference_in_changes_between_members_as_percent_of_their_mean_size": 5.9}, "PBEsol against r²SCAN+rVV10": {"on_each_member's_sign": {"agree": 2, "disagree": 0}, "on_each_pair's_order": {"agree": 1, "disagree": 0}, "mean_difference": -0.425, "mean_absolute_difference_as_percent_of_the_mean_size": 20.2, "mean_absolute_difference_in_changes_between_members_as_percent_of_their_mean_size": 0.6}, "LDA against r²SCAN+rVV10": {"on_each_member's_sign": {"agree": 2, "disagree": 0}, "on_each_pair's_order": {"agree": 1, "disagree": 0}, "mean_difference": -0.355, "mean_absolute_difference_as_percent_of_the_mean_size": 16.9, "mean_absolute_difference_in_changes_between_members_as_percent_of_their_mean_size": 13.0}}}, {"quantity": "the barrier to uniform reversal by the layered hexagonal structure, in meV per formula unit", "methods_and_checks": ["DFT, from structures that the learned potential PET-MAD proposed. Each semilocal functional has its own relaxations, and any other method is a single point on those of r²SCAN+rVV10. A barrier is its top over the starting state, so it leaves out the larger climb from any lower structure on the way. Barriers have no measured values. The nearest checks against measurements follow, for r²SCAN+rVV10. The steepest slope of a uniform reversal's energy against its polarisation, in stress-free cells, against alloy films' coercive fields: 4.0 times as large on 9 values (mark 50%). This missed our marks. In clamped AlScN it's 6 times. Films switch by nuclei and moving walls. That slope's relative changes, against those of coercive fields: the changes are 39% off; 12 of 14 go the right way. This met our marks."], "members": [{"member": "AlN", "r²SCAN+rVV10": 97.3, "r²SCAN": 105.6, "PBEsol": 70.5, "LDA": 68.0, "HSE06": 95.9}, {"member": "GaN", "note": "Its own record lists a doubt. In LDA, the reversed state of the route by the layered hexagonal structure had 1 of its 24 columns turn back.", "r²SCAN+rVV10": 237.0, "r²SCAN": 245.4, "PBEsol": 220.5, "HSE06": 239.7}, {"member": "Al0.75Sc0.25N", "note": "No value, as the reversed state had 4 of its 24 columns turn back."}, {"member": "Al0.67Sc0.33N", "note": "No value, as the reversed state had 4 of its 24 columns turn back."}], "agreement": {"margin": 2.0, "all methods": {"on_each_member's_sign": {"agree": 2, "disagree": 0}, "on_each_pair's_order": {"agree": 1, "disagree": 0}}, "r²SCAN against r²SCAN+rVV10": {"on_each_member's_sign": {"agree": 2, "disagree": 0}, "on_each_pair's_order": {"agree": 1, "disagree": 0}, "mean_difference": 8.35, "mean_absolute_difference_as_percent_of_the_mean_size": 5.0, "mean_absolute_difference_in_changes_between_members_as_percent_of_their_mean_size": 0.1}, "PBEsol against r²SCAN+rVV10": {"on_each_member's_sign": {"agree": 2, "disagree": 0}, "on_each_pair's_order": {"agree": 1, "disagree": 0}, "mean_difference": -21.6, "mean_absolute_difference_as_percent_of_the_mean_size": 13.0, "mean_absolute_difference_in_changes_between_members_as_percent_of_their_mean_size": 7.4}, "HSE06 against r²SCAN+rVV10": {"on_each_member's_sign": {"agree": 2, "disagree": 0}, "on_each_pair's_order": {"agree": 1, "disagree": 0}, "mean_difference": 0.65, "mean_absolute_difference_as_percent_of_the_mean_size": 1.2, "mean_absolute_difference_in_changes_between_members_as_percent_of_their_mean_size": 2.9}}}, {"quantity": "the barrier on the lowest free path found, in meV per formula unit", "methods_and_checks": ["DFT, from structures that the learned potential PET-MAD proposed. Each semilocal functional has its own relaxations, and any other method is a single point on those of r²SCAN+rVV10. A barrier is its top over the starting state, so it leaves out the larger climb from any lower structure on the way. On a free path the rows of atoms needn't reverse in step, so its barrier depends on the cell's size. The main method is r²SCAN+rVV10. The other methods have only the saddle that is highest in the main one. Barriers have no measured values. The nearest checks against measurements follow, for r²SCAN+rVV10. The steepest slope of a uniform reversal's energy against its polarisation, in stress-free cells, against alloy films' coercive fields: 4.0 times as large on 9 values (mark 50%). This missed our marks. In clamped AlScN it's 6 times. Films switch by nuclei and moving walls. That slope's relative changes, against those of coercive fields: the changes are 39% off; 12 of 14 go the right way. This met our marks."], "members": [{"member": "AlN", "r²SCAN+rVV10": 53.1, "r²SCAN": 49.3, "PBEsol": 52.4, "LDA": 55.6, "HSE06": 49.6}, {"member": "GaN", "r²SCAN+rVV10": 69.5, "r²SCAN": 63.3, "PBEsol": 63.9, "LDA": 70.4, "HSE06": 59.7}, {"member": "Al0.75Sc0.25N", "note": "No value, for a reason that its own record gives."}, {"member": "Al0.67Sc0.33N", "note": "No value, for a reason that its own record gives."}], "agreement": {"margin": 2.0, "all methods": {"on_each_member's_sign": {"agree": 2, "disagree": 0}, "on_each_pair's_order": {"agree": 1, "disagree": 0}}, "r²SCAN against r²SCAN+rVV10": {"on_each_member's_sign": {"agree": 2, "disagree": 0}, "on_each_pair's_order": {"agree": 1, "disagree": 0}, "mean_difference": -5.0, "mean_absolute_difference_as_percent_of_the_mean_size": 8.2, "mean_absolute_difference_in_changes_between_members_as_percent_of_their_mean_size": 14.6}, "PBEsol against r²SCAN+rVV10": {"on_each_member's_sign": {"agree": 2, "disagree": 0}, "on_each_pair's_order": {"agree": 1, "disagree": 0}, "mean_difference": -3.15, "mean_absolute_difference_as_percent_of_the_mean_size": 5.1, "mean_absolute_difference_in_changes_between_members_as_percent_of_their_mean_size": 29.9}, "LDA against r²SCAN+rVV10": {"on_each_member's_sign": {"agree": 2, "disagree": 0}, "on_each_pair's_order": {"agree": 1, "disagree": 0}, "mean_difference": 1.7, "mean_absolute_difference_as_percent_of_the_mean_size": 2.8, "mean_absolute_difference_in_changes_between_members_as_percent_of_their_mean_size": 9.8}, "HSE06 against r²SCAN+rVV10": {"on_each_member's_sign": {"agree": 2, "disagree": 0}, "on_each_pair's_order": {"agree": 1, "disagree": 0}, "mean_difference": -6.65, "mean_absolute_difference_as_percent_of_the_mean_size": 10.8, "mean_absolute_difference_in_changes_between_members_as_percent_of_their_mean_size": 38.4}}}, {"quantity": "the polarisation that reverses by the layered hexagonal structure, in μC/cm²", "methods_and_checks": ["DFT, from structures that the learned potential PET-MAD proposed. Each semilocal functional has its own relaxations, and any other method is a single point on those of r²SCAN+rVV10. The nearest checks against measurements follow, for r²SCAN+rVV10. The polarisation, against the remanent one of AlScN, AlBN, AlYN, AlGdN, GaScN and ZnMgO films: 7% off on 15 values (mark 10%); the changes are 37% off; 6 of 6 go the right way. This met our marks."], "members": [{"member": "AlN", "r²SCAN+rVV10": 110.9, "r²SCAN": 111.5, "PBEsol": 108.7, "LDA": 109.7}, {"member": "GaN", "note": "Its own record lists a doubt. In LDA, the reversed state of the route by the layered hexagonal structure had 1 of its 24 columns turn back.", "r²SCAN+rVV10": 110.1, "r²SCAN": 109.8, "PBEsol": 109.6}, {"member": "Al0.75Sc0.25N", "note": "No value, as the reversed state had 4 of its 24 columns turn back."}, {"member": "Al0.67Sc0.33N", "note": "No value, as the reversed state had 4 of its 24 columns turn back."}], "agreement": {"margin": 0.3, "all methods": {"on_each_member's_sign": {"agree": 2, "disagree": 0}, "on_each_pair's_order": {"agree": 0, "disagree": 1}}, "r²SCAN against r²SCAN+rVV10": {"on_each_member's_sign": {"agree": 2, "disagree": 0}, "on_each_pair's_order": {"agree": 1, "disagree": 0}, "mean_difference": 0.15, "mean_absolute_difference_as_percent_of_the_mean_size": 0.4, "mean_absolute_difference_in_changes_between_members_as_percent_of_their_mean_size": 112.5}, "PBEsol against r²SCAN+rVV10": {"on_each_member's_sign": {"agree": 2, "disagree": 0}, "on_each_pair's_order": {"agree": 0, "disagree": 1}, "mean_difference": -1.35, "mean_absolute_difference_as_percent_of_the_mean_size": 1.2, "mean_absolute_difference_in_changes_between_members_as_percent_of_their_mean_size": 212.5}}}]}